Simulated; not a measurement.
{"material": "amorphous Sb₅₆Te₄₄", "nominal_atomic_percent": {"Sb": 56.0, "Te": 44.0}, "how_its_cells_were_made": "A learned potential (a NEP) cooled 6 melts of about 100 atoms (starting temperature 1200 K) at 0.7 to 6.3 K/ps, under 0.3 GPa, and another, PET-MAD, annealed them. VASP, in r²SCAN+rVV10 without spin, then relaxed each glass's atoms and volume at 0 K. The melts were cooled under a load, which was chosen to bring six trial glasses near their measured densities. So fast a quench leaves more disorder than a real glass has, and the composition may really crystallise or unmix.", "cell": "Number 3 of 6. One cell's values scatter about the glass's.", "atoms_in_the_cell": {"Sb": 56, "Te": 44}, "structure": {"method": "A learned potential's quench, last relaxed in r²SCAN+rVV10 by our DFT code.", "cubic_cell_side_angstrom": 15.038, "positions_angstrom": {"Sb": [[0.81, 9.93, 14.72], [1.77, 5.94, 3.97], [9.7, 13.71, 14.88], [10.2, 5.85, 6.91], [13.53, 5.32, 9.41], [3.93, 0.14, 3.39], [14.47, 13.76, 4.06], [6.42, 3.13, 6.1], [4.4, 11.23, 1.7], [1.7, 14.02, 6.71], [9.77, 3.78, 8.8], [4.52, 9.97, 8.43], [2.6, 2.4, 0.11], [14.67, 1.69, 8.27], [8.21, 1.23, 11.85], [0.14, 9.85, 4.1], [13.48, 1.05, 12.96], [12.13, 13.46, 7.8], [9.41, 10.91, 7.14], [3.76, 14.07, 8.81], [0.41, 5.78, 11.64], [11.14, 1.67, 2.37], [12.1, 11.71, 12.92], [7.32, 7.17, 13.34], [3.08, 9.01, 12.95], [2.59, 3.87, 11.03], [5.37, 12.41, 7.06], [7.75, 4.13, 0.91], [0.66, 4.73, 1.6], [10.56, 8.17, 10.53], [3.99, 9.08, 4.96], [11.23, 11.3, 3.4], [12.2, 2.5, 9.81], [8.18, 7.41, 4.57], [8.42, 13.39, 12.11], [2.8, 11.61, 10.05], [0.78, 0.55, 2.19], [8.34, 1.52, 7.61], [11.32, 9.33, 14.45], [3.73, 0.09, 13.62], [14.24, 7.14, 4.42], [3.65, 5.58, 7.45], [14.26, 14.26, 0.12], [11.46, 4.45, 13.02], [13.18, 0.49, 6.04], [14.49, 9.33, 10.13], [7.78, 12.7, 8.77], [6.03, 4.37, 10.79], [6.69, 10.5, 10.27], [10.68, 1.71, 5.25], [3.88, 4.52, 13.55], [12.2, 13.97, 2.15], [11.23, 5.25, 2.7], [7.74, 13.25, 3.44], [0.58, 11.29, 8.24], [3.97, 2.69, 7.55]], "Te": [[9.92, 5.9, 15.04], [13.29, 10.5, 1.57], [2.01, 12.27, 0.69], [2.23, 1.65, 5.56], [5.31, 9.93, 14.38], [6.01, 1.8, 13.58], [8.89, 9.48, 12.59], [7.12, 8.25, 2.01], [8.94, 11.41, 1.29], [14.92, 11.55, 12.6], [1.83, 1.2, 11.56], [5.11, 6.43, 5.12], [8.66, 5.36, 11.47], [2.74, 8.2, 2.51], [2.13, 6.63, 14.34], [13.07, 10.87, 5.79], [1.82, 7.59, 10.0], [14.3, 13.49, 9.64], [6.18, 0.26, 5.12], [12.07, 4.31, 5.43], [12.88, 7.79, 8.21], [1.61, 8.75, 6.47], [5.44, 13.83, 1.13], [8.53, 4.41, 3.61], [7.59, 10.35, 5.03], [13.71, 6.78, 1.61], [6.38, 1.38, 9.69], [0.28, 4.33, 7.47], [14.35, 2.75, 3.17], [9.92, 13.62, 5.25], [11.64, 10.83, 10.26], [5.25, 7.25, 11.38], [8.5, 0.55, 1.72], [4.41, 2.82, 2.21], [5.7, 12.82, 11.98], [14.11, 3.64, 13.88], [8.46, 8.55, 8.52], [5.66, 6.04, 1.26], [10.79, 0.02, 9.8], [12.92, 7.57, 12.84], [2.89, 12.44, 4.73], [10.8, 7.99, 3.49], [10.83, 1.7, 13.86], [6.43, 5.38, 8.18]]}}, "density": {"method": "The volume that VASP's r²SCAN+rVV10 gave after the learned potential's quench.", "known_error": "It was about 4% under the measured density in 32 chalcogenide glasses and films.", "g_per_cm3": 6.07}, "thermal_conductivity": {"method": "Calculated by the harmonic theory of Allen and Feldman, in r²SCAN+rVV10 without spin, by our plane-wave PAW DFT code. That relaxed the cell's atoms again at its volume, to 0.003 eV/Å, and found its force constants by perturbation theory, at 300 eV and Γ. They were interpolated to 4×4×4 wavevectors. The long-ranged forces of the Born charges are left out in this cell, where the filled and empty levels at that k-point, which may be a defect's, lie within 0.5 eV, and the levels there are smeared by 0.05 eV. A mode's diffusivity sums its couplings to the others by the heat flux, and we gave that sum's delta function a Gaussian's standard deviation of 0.27 meV, which is four spacings of the lower half of the modes. The modes have Bose–Einstein statistics, and the structure is frozen at every temperature. Anharmonicity, the long free paths of sound waves, any electrons' heat and a film's interfaces are left out.", "known_error": "It usually reads low, and it failed its check on changes. For about 35 chalcogenide glasses and films at room temperature, it gave a median of about 0.75 of the measured value, and 0.6 to 1.15 for eight in ten. Most bulk selenides read about 0.7, as did Ge₂Sb₂Te₅, the best-measured film, while one laboratory's films and two Te-rich glasses mostly read high. It followed the changes among bulk Ge–Ga–Se glasses, but among like tellurides it did worse than assuming none. Other temperatures are unchecked, and many such glasses soften or crystallise below 600 K.", "at_300_k_w_per_m_k": 0.17, "along_x_y_and_z_at_300_k_w_per_m_k": [0.181, 0.174, 0.155], "by_temperature_w_per_m_k": {"100 K": 0.159, "150 K": 0.165, "200 K": 0.168, "250 K": 0.169, "300 K": 0.17, "400 K": 0.17, "500 K": 0.171, "600 K": 0.171}, "notes_on_the_results": {"cautions": ["It had an imaginary mode of 7.0 cm⁻¹ at Γ, and was pushed along that and relaxed again."]}}, "notes_on_the_results": {"remarks": ["5 of the 6 melts showed Bragg peaks at first, and ended amorphous only when cooled again, faster."]}, "run_times": ["r²SCAN+rVV10 relaxation, perturbation theory and Allen–Feldman sums in our DFT code (100 atoms): 5,880 s on 16 vCPUs (AMD EPYC)."]}